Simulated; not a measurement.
{"formula": "CrHfNbO6", "space_group": "P4_2nm", "property": "electric field gradients and quadrupole couplings", "method": {"name": "r²SCAN+U (U = 1 eV on Cr)", "program": "dft", "known_error": "In our tests on 74 crystals, none a known magnet or with a U, 83 quadrupole couplings lay typically 10% from the measured ones, but small ones can be far off, and in four salts with nearly degenerate d orbitals Fe's Mössbauer splittings were mostly 1.6 to 3 times too large."}, "notes": ["The gradients are for atoms at rest. Vzz is the tensor's principal value of largest size. A coupling is the size of eQVzz/h, for the isotope's tabulated quadrupole moment Q (Stone, IAEA, INDC(NDS)-0833, 2021). A site's number counts its element's sites in the structure's order.", "Spin–orbit coupling is left out, which can move the gradients at and beside Hf. In our tests it moved some heavy elements' by next to nothing, and Bi's in Bi₂Se₃ by over half.", "The gradients are those of the magnetic state, whose order, uneven filling of the orbitals or slight distortion can give a site a gradient or an asymmetry that the structure's symmetry forbids. Where it makes a site's atoms differ, the largest is given. An NQR line leaves out the hyperfine field of that order, which would split it.", "The remaining notes are on the crystal's structure and ground state.", "In our tests on oxides, the gap in r²SCAN with a U missed measured ones by 0.5 eV on average, and was about as often too wide as too narrow.", "r²SCAN+U can choose the wrong magnetic order, or give one to a crystal that really has none."], "values": {"sites": {"Cr": {"Vzz_1e21_V_per_m2": 0.92, "asymmetry": 0.44, "isotope": "53Cr", "quadrupole_coupling_size_MHz": 3.34, "highest_NQR_line_MHz": 1.72}, "Hf": {"Vzz_1e21_V_per_m2": 15.7, "asymmetry": 0.47, "isotope": "177Hf", "quadrupole_coupling_size_MHz": 1283, "highest_NQR_line_MHz": 269}, "Nb": {"Vzz_1e21_V_per_m2": -5.29, "asymmetry": 0.8, "Vzz_axis": "along c", "isotope": "93Nb", "quadrupole_coupling_size_MHz": 40.9, "highest_NQR_line_MHz": 6.46}, "O1": {"Vzz_1e21_V_per_m2": 3.18, "asymmetry": 0.61, "isotope": "17O", "quadrupole_coupling_size_MHz": 1.97, "highest_NQR_line_MHz": 0.555}, "O2": {"Vzz_1e21_V_per_m2": 4.03, "asymmetry": 0.71, "isotope": "17O", "quadrupole_coupling_size_MHz": 2.5, "highest_NQR_line_MHz": 0.693}, "O3": {"Vzz_1e21_V_per_m2": 3.99, "asymmetry": 0.66, "isotope": "17O", "quadrupole_coupling_size_MHz": 2.47, "highest_NQR_line_MHz": 0.69}}}, "structure": {"cell": {"a": 4.714, "c": 9.263}, "sites": [["Cr", "2a", 0, 0, 0], ["Hf", "2a", 0, 0, 0.3306], ["Nb", "2a", 0, 0, 0.6657], ["O", "4c", 0.1889, 0.1889, 0.8331], ["O", "4c", 0.1985, 0.1985, 0.5079], ["O", "4c", 0.1997, 0.1997, 0.1618]], "relaxed_in": "r²SCAN+U (U = 1 eV on Cr)", "starting_structure": "a calculated one from the Alexandria database"}, "ground_state": {"method": "r²SCAN+U", "program": "dft", "energy_above_hull_meV_per_atom": 31, "magnetic_order": "antiferromagnetic"}, "notes_on_the_results": {"notes": ["By Löwdin's projections, Nb's d orbitals hold 2.97 electrons, and dxy + dx²−y² − (dxz + dyz)/2 − dz² is +0.02, with z along the axis of Vzz. These counts move charge from anions to cations, so they compare only between sites with like neighbours, and to about 0.03 electron. A positive imbalance makes Vzz more positive, but uneven p orbitals, which aren't counted, often outweigh it."]}, "run_times": {"this_property": ["r²SCAN+U single point with electric field gradients (36 atoms, 96 k-points, spin-polarised): 78 s on 16 vCPUs (AMD EPYC).", "r²SCAN+U single point (36 atoms, 96 k-points, spin-polarised): 1.7 min on 16 vCPUs (AMD EPYC).", "Together these used 48 vCPU-minutes."]}}